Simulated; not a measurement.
{"material": "amorphous Ta₀.₈Hf₀.₂O₂.₄ on monolayer WSe₂", "family": "amorphous insulators on monolayer channels", "design": {"channel": "WSe2", "host": "Ta", "guest": "Hf", "share": 0.2, "nitrogen": 0}, "what": "band alignment of amorphous Ta₀.₈Hf₀.₂O₂.₄ and monolayer WSe₂, as the mean of 16 stacks", "method": "A stack is periodic, with one perfect trigonal prismatic sheet of 12 formula units between the two faces of a film of the insulator. The film was melted and quenched alone by the learned potential PET-MAD, with every mass set to 25 u, and four hydrogens on each face, which extra anions balance (two H₂O in an oxide). Restraints kept it within 21 Å, the anions apart, and each hydrogen on an anion near its face. That potential, with D3's dispersion, laid the sheet on the film and set the stack's height. Then r²SCAN+rVV10 relaxed its atoms for up to about eight steps at Γ, and r²SCAN at one other k-point lined up the sheet and the film's middle by the potentials at their atoms. The insulator's edges are medians over 6 cells of the glass alone, which PET-MAD quenched and r²SCAN relaxed. They are from PBE0 with 1/ε∞ of exact exchange, in one snapshot of PET-MAD's zero-point and 300 K vibrations. The sheet is cut from the 2H crystal, as r²SCAN+rVV10 relaxes that. Its edges are the free sheet's in HSE06, each moved as spin–orbit coupling moves r²SCAN's. The code is our DFT code, but for the crystal, the spin–orbit shifts and the glass's ε∞, which are VASP's. The optical permittivity is from r²SCAN in VASP.", "check_against_measurements": {"summary": "This method failed its check, against 20 barriers for holes by photoemission on MoS₂ and WS₂ of one or more layers. A change of insulator was 1.31 eV off (root mean square), where 0.5 was allowed and predicting no change gives 1.28. The values were 1.0 eV off, and the worst, one each of TiO₂ and ZnO, 2.5 eV. Three changes of channel on silica were 0.95 eV off, against 0.57. Six conduction edges by internal photoemission were from 0.4 eV too low to 1.4 eV too high. These figures are from before hydrogen was tethered to the anions in the melt. The channel's gap, which the barrier for electrons subtracts, is unchecked, as are the density, the permittivity and the bonds.", "properties": {}}, "caveats": ["The barriers rest on the dipoles of the film's faces, which the potential and the assumed amount of hydrogen set, and the standard errors leave that out. The potential feels no long-range field, and nothing keeps a film unpolarised. So a stack's barriers are for the film's middle, between faces whose own can differ by 2 eV. An insulator that is grown on a sheet may meet it quite differently, and its screening of the sheet's gap isn't included.", "A stack has a gap if r²SCAN gives it over 0.3 eV at its one k-point. The others are averaged in, and the mean is unsound if they are the majority.", "By our own rule, a cell is partly crystallised if its cations' strongest Bragg peak is over half a perfect crystal's. Glassy ones have 0.15 to 0.4 of it, and some lie between.", "The hybrid's gaps of these glasses can miss those of real films by about 2 eV either way. Silica's is 9.9 eV against a measured 8.9 (Afanas'ev and Stesmans, 2000).", "The quick quench leaves defects in some films, such as molecules of water, or silicon with under four anions."], "percent_of_stacks_with_a_gap": 100.0, "channel_gap_ev": 1.763, "values": {"electron_barrier_ev": 0.631, "hole_barrier_ev": 3.361, "insulator_gap_ev": 5.756, "density_g_cm3": 7.209, "optical_permittivity": 3.856}, "standard_errors_of_sampling": {"electron_barrier_ev": 0.113, "hole_barrier_ev": 0.083, "insulator_gap_ev": 0.119, "density_g_cm3": 0.135, "optical_permittivity": 0.07}, "standard_deviation_between_stacks_ev": 0.279, "with_the_glass_edges_from": {"r2scan": {"electron_barrier_ev": -0.067, "hole_barrier_ev": 2.354}, "hse06": {"electron_barrier_ev": 0.327, "hole_barrier_ev": 3.031}, "dielectric_dependent_pbe0_at_rest": {"electron_barrier_ev": 0.738, "hole_barrier_ev": 3.479}}, "partly_crystallised_but_counted_with_the_rest": {"stacks": "0 of 16", "cells_of_the_glass": "0 of 6"}, "estimate_for_four_sheets": {"how": "No such stack was calculated. Four free sheets' edges are placed by the potentials at their outermost sheet's atoms, in the monolayer's line-up. They are from a 6×6 k-mesh, which can widen the gap by about 0.1 eV.", "electron_barrier_ev": 0.747, "hole_barrier_ev": 3.418, "channel_gap_ev": 1.59}, "definitions": "The barrier for holes is the channel's valence edge less the insulator's, and that for electrons is the insulator's conduction edge less the channel's. By our own rule, the glass's valence edge passes over one filled level for every 20 anions, which in oxides usually puts it 0.2 to 0.7 eV under the highest, and with nitrogen can put it further. Its conduction edge passes over up to as many empty levels that are spread over fewer than ten atoms.", "run_times": ["r²SCAN and HSE06 on the channel in our DFT code, 2 runs (3 to 12 atoms): 24 to 45 s each on 16 vCPUs (AMD EPYC, Intel Xeon).", "melt, quench and vibrations of the glass with PET-MAD, 6 runs (102 atoms): 1,448 to 2,273 s each on 4 vCPUs (AMD EPYC).", "r²SCAN relaxation of the glass in our DFT code, 6 runs (102 atoms): 154 to 651 s each on 16 vCPUs (AMD EPYC, Intel Xeon).", "levels of the glass in our DFT code, once with HSE06 and twice with dielectric-dependent PBE0, 6 runs (102 atoms): 283 to 591 s each on 16 vCPUs (AMD EPYC, Intel Xeon).", "melt and quench of the film with PET-MAD, 16 runs (131 atoms): 1,069 to 2,166 s each on 4 vCPUs (AMD EPYC, Intel Xeon).", "relaxation of the sheet on the film with PET-MAD and D3, 16 runs (167 atoms): 312 to 773 s each on 4 vCPUs (AMD EPYC, Intel Xeon).", "r²SCAN+rVV10 relaxation of the stack in our DFT code, 16 runs (167 atoms): 87 to 355 s each on 16 vCPUs (AMD EPYC, Intel Xeon)."]}